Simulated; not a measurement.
{"formula": "BaHg4", "space_group": "I4/mmm", "property": "plasma frequency and Fermi velocity", "method": {"name": "r²SCAN", "program": "The DFT code and BoltzTraP2 26.3.1", "known_error": "In our tests on 28 metals, its plasma frequencies missed the measured ones by 13% in the median and were mostly too high, most of all in the magnets Fe and FeSn, at 1.7 and 2.6 times the measured."}, "notes": ["BoltzTraP2 interpolated the bands from 1596 irreducible k-points. The sums over the Fermi surface are at 300 K, without spin–orbit coupling. The plasma frequency is Drude's, unscreened. All electrons are taken to have one mean free path λ, which isn't calculated. Correlations that make electrons heavier are left out."], "structure": {"cell": {"a": 7.18, "c": 5.575}, "sites": [["Ba", "2a", 0, 0, 0], ["Hg", "8j", 0.2002, 0.5, 0]], "relaxed_in": "r²SCAN", "starting_structure": "a calculated one from the Alexandria database"}, "values": {"plasma_frequency_eV": 3.94, "rms_fermi_velocity_1e5_m_per_s": 6.46, "resistivity_times_mean_free_path_1e-16_ohm_m2": 22.2, "lowest_plasma_frequency_eV": 3.58, "highest_plasma_frequency_eV": 4.11, "resistivity_times_mean_free_path_along_best_axis_1e-16_ohm_m2": 20.8, "resistivity_times_mean_free_path_along_worst_axis_1e-16_ohm_m2": 25.7}, "ground_state": {"method": "r²SCAN", "program": "dft", "energy_above_hull_meV_per_atom": 0, "magnetic_order": "none"}, "notes_on_the_results": {"notes": ["The plasma frequency is 4.11 eV in the ab plane and 3.58 along c, with a root mean square of 3.94. On their own k-mesh, these sums have 0.41 states per eV and atom at the Fermi level.", "The resistivity times λ is 20.8 × 10⁻¹⁶ Ω m² in the ab plane and 25.7 along c, with a harmonic mean of 22.2.", "The remaining notes are on the crystal's structure and ground state.", "The crystal's relaxation began in space group I4/m with 5 atoms in the primitive cell, and ended within 0.03 Å of the higher symmetry of space group I4/mmm."]}, "run_times": {"this_property": ["r²SCAN single point with band energies, 2 runs (5 atoms, 7×7×7 k-mesh): 14 s (bands at 75 k-points) and 16 s (bands at 216 k-points) on 4 vCPUs (Intel Xeon).", "r²SCAN single point with band energies, 5 runs (5 atoms, 7×7×7 k-mesh): from 10 s (bands at 320 k-points) to 28 s (bands at 1,596 k-points) on 16 vCPUs, summing to 90 s.", "BoltzTraP2, band interpolation and Boltzmann transport, 4 runs (5 atoms): from 8 s (3 bands, 75 irreducible k-points) to 34 s (4 bands, 1,596 irreducible k-points) on 4 vCPUs (AMD EPYC), summing to 78 s.", "Together these used 31 vCPU-minutes."]}}